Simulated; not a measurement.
{"formula": "Ac4N2Te2S", "space_group": "C2/m", "property": "effective masses", "method": {"name": "r²SCAN+rVV10 without spin–orbit coupling or phonons, as the bare bands' conductivity masses, averaged over each edge's carriers at 300 K", "program": "The DFT code and BoltzTraP2 26.3.1", "known_error": "In our tests against HSE06 with spin–orbit coupling, r²SCAN's mean masses were 8% off for the electrons of 12 semiconductors and 13% off for the holes of nine, which were mostly too light."}, "notes": ["A carrier's mass is the harmonic mean over directions.", "The distance to the next band is the least at one k-point, among the states within 0.1 eV of the edge.", "Spin–orbit coupling on its heavy atoms can change the masses markedly.", "Coordinates of k are in the reciprocal axes of the conventional cell.", "The remaining notes are on the crystal's structure and ground state.", "Without spin–orbit coupling, a narrow gap in r²SCAN+rVV10 of a compound of Sb, Te, Hg or Tl can be too wide as well as too narrow."], "values": {"electron_mass_mₑ": 0.75, "electron_masses_by_direction_mₑ": {"along b": 0.35, "at 3° from c": 0.94, "at 3° from the normal to the bc plane": 11}, "electron_density_of_states_mass_mₑ": 1.7, "effective_density_of_conduction_states_at_300_K_per_cm3": 5.7e+19, "conduction_bottom_at": "zone-boundary point k = (1, 0, 0)", "distance_to_the_next_conduction_band_eV": 1.25, "hole_mass_mₑ": 0.7, "hole_masses_by_direction_mₑ": {"at 2° from the normal to the bc plane": 0.33, "at 2° from c": 0.97, "along b": 4.4}, "hole_density_of_states_mass_mₑ": 1.1, "effective_density_of_valence_states_at_300_K_per_cm3": 3e+19, "valence_top_at": "Γ", "distance_to_the_next_valence_band_eV": 0.39}, "structure": {"cell": {"a": 16.313, "b": 4.311, "c": 7.91, "beta": 109.28}, "sites": [["Ac", "4i", 0.2108, 0, 0.1595], ["Ac", "4i", 0.465, 0, 0.2358], ["N", "4i", 0.3282, 0, 0.0193], ["Te", "4i", 0.1301, 0, 0.5362], ["S", "2a", 0, 0, 0]], "relaxed_in": "r²SCAN+rVV10", "starting_structure": "a calculated one from the Alexandria database"}, "ground_state": {"method": "r²SCAN+rVV10", "program": "dft", "energy_above_hull_meV_per_atom": 0, "magnetic_order": "none"}, "run_times": {"this_property": ["r²SCAN+rVV10 single point with band energies, 6 runs (9 atoms, 36 k-points): from 12 s (bands at 60 k-points) to 30 s (bands at 320 k-points) on 16 vCPUs (AMD EPYC), summing to 2.1 min.", "BoltzTraP2, band interpolation and Boltzmann transport (9 atoms, 4 bands, 692 irreducible k-points): 25 s on 4 vCPUs (AMD EPYC).", "Together these used 36 vCPU-minutes."]}}